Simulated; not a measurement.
{"series": "Br on S's site in different crystals", "what_changes": "the host, in order of its band gap", "about": "These values are gathered from the members' own records, and the series may have further members that aren't given here. A pair of members is compared in the methods that have both. The methods disagree on it if two put it in opposite orders, each by more than any stated margin, and it's otherwise too close to tell if one is within that margin. Signs are counted likewise. A percentage is null where the mean size is within the margin. Agreement between methods doesn't show that they're right.", "quantities": [{"quantity": "the donor level, at which it stops being positive, in eV below the conduction-band bottom", "methods_and_checks": ["Each member is one guest atom in a supercell at one k-point, corrected for the cell's size, and usually by a larger cell in r²SCAN, which in narrow gaps has four. With VASP its structures were searched for in PBEsol and relaxed in r²SCAN, with rVV10 where that is named. The hybrids HSE06 and DD-RSH-CAM, in our DFT code, start mainly from those and from each other's, and r²SCAN's levels are set against HSE06's band edges, so the three aren't independent. Spin–orbit coupling is left out. Where an element has several sites, members may be on different ones. A value that isn't settled is left out, and the members' own records have further doubts. On 104 measured levels r²SCAN was 14% of the gap off on average, which passed our mark. It missed on 3d metals on a site and in Ge. On 105 measured levels HSE06 was 13% of the gap off on average, which passed our mark. It missed on 3d metals on a site, on interstitials and in Ge. On 98 measured levels DD-RSH-CAM was 16% of the gap off on average, which passed our mark. It missed on 3d metals on a site, on interstitials, in Ge, on single acceptors, on interstitial hydrogen and on 3d metals. The tests of the method as it's run here weren't blind: the calculation, and our rules for which values count, were refined after results on those cases had been seen, though nothing was fitted to them. In earlier blind tests against measurement, all three passed our mark on hydrogen and missed it on single donors, and r²SCAN passed it on 3d metals and missed it on single acceptors. A level in the gap is never negative, so the tally of signs says nothing here."], "members": [{"member": "PbS (Fm-3m)", "note": "A hydrogen-like model gives it in each method.", "r²SCAN+rVV10": 0.0, "HSE06": 0.0, "DD-RSH-CAM": 0.0}, {"member": "MoS2 (P6_3/mmc)", "r²SCAN+rVV10": 0.44, "HSE06": 0.43, "DD-RSH-CAM": 0.48}, {"member": "MoS2 (R3m)", "r²SCAN+rVV10": 0.43, "HSE06": 0.4, "DD-RSH-CAM": 0.44}, {"member": "Ge4Se3S (P-1)", "note": "A hydrogen-like model gives it in each method.", "r²SCAN+rVV10": 0.01, "HSE06": 0.01, "DD-RSH-CAM": 0.01}, {"member": "WS2 (P6_3/mmc)", "r²SCAN+rVV10": 0.4, "HSE06": 0.47, "DD-RSH-CAM": 0.47}, {"member": "Ge4SeS3 (P-1)", "note": "It is (+1/−1) in each method.", "r²SCAN+rVV10": 0.22, "HSE06": 0.2, "DD-RSH-CAM": 0.15}, {"member": "HfS2 (P-3m1)", "note": "A hydrogen-like model gives it in r²SCAN+rVV10. A spread carrier makes it less sure in HSE06. It isn't settled in DD-RSH-CAM.", "r²SCAN+rVV10": 0.02, "HSE06": 0.14}, {"member": "Sb2S3 (Pnma)", "note": "It is (+1/−1) in each method.", "r²SCAN+rVV10": 0.39, "HSE06": 0.36, "DD-RSH-CAM": 0.34}, {"member": "CdS (F-43m)", "note": "A hydrogen-like model gives it in each method.", "r²SCAN": 0.03, "HSE06": 0.03, "DD-RSH-CAM": 0.03}, {"member": "CdS (P6_3mc)", "note": "A hydrogen-like model gives it in each method.", "r²SCAN+rVV10": 0.03, "HSE06": 0.03, "DD-RSH-CAM": 0.03}, {"member": "Zn4SeS3 (P-43m)", "note": "It is (+1/−1) in DD-RSH-CAM. A hydrogen-like model gives it in r²SCAN and HSE06.", "r²SCAN": 0.03, "HSE06": 0.03, "DD-RSH-CAM": 0.1}, {"member": "ZnS (F-43m)", "note": "A hydrogen-like model gives it in each method.", "r²SCAN": 0.04, "HSE06": 0.04, "DD-RSH-CAM": 0.04}], "agreement": {"margin": 0.05, "all methods": {"on_each_member's_sign": {"agree": 5, "disagree": 0, "too_close_to_tell": 7}, "on_each_pair's_order": {"agree": 38, "disagree": 0, "too_close_to_tell": 25}}, "DD-RSH-CAM against HSE06": {"on_each_member's_sign": {"agree": 5, "disagree": 0, "too_close_to_tell": 6}, "on_each_pair's_order": {"agree": 35, "disagree": 0, "too_close_to_tell": 20}, "mean_difference": 0.00818, "mean_absolute_difference_as_percent_of_the_mean_size": 11.5, "mean_absolute_difference_in_changes_between_members_as_percent_of_their_mean_size": 16.8}, "r²SCAN+rVV10 against HSE06": {"on_each_member's_sign": {"agree": 5, "disagree": 0, "too_close_to_tell": 4}, "on_each_pair's_order": {"agree": 24, "disagree": 0, "too_close_to_tell": 12}, "mean_difference": -0.0111, "mean_absolute_difference_as_percent_of_the_mean_size": 13.7, "mean_absolute_difference_in_changes_between_members_as_percent_of_their_mean_size": 23.2}, "r²SCAN against HSE06": {"on_each_member's_sign": {"agree": 0, "disagree": 0, "too_close_to_tell": 3}, "on_each_pair's_order": {"agree": 0, "disagree": 0, "too_close_to_tell": 3}, "mean_difference": 0.0, "mean_absolute_difference_as_percent_of_the_mean_size": null, "mean_absolute_difference_in_changes_between_members_as_percent_of_their_mean_size": null}}}, {"quantity": "the acceptor level, at which it turns negative, in eV above the valence-band top", "methods_and_checks": ["Each member is one guest atom in a supercell at one k-point, corrected for the cell's size, and usually by a larger cell in r²SCAN, which in narrow gaps has four. With VASP its structures were searched for in PBEsol and relaxed in r²SCAN, with rVV10 where that is named. The hybrids HSE06 and DD-RSH-CAM, in our DFT code, start mainly from those and from each other's, and r²SCAN's levels are set against HSE06's band edges, so the three aren't independent. Spin–orbit coupling is left out. Where an element has several sites, members may be on different ones. A value that isn't settled is left out, and the members' own records have further doubts. On 104 measured levels r²SCAN was 14% of the gap off on average, which passed our mark. It missed on 3d metals on a site and in Ge. On 105 measured levels HSE06 was 13% of the gap off on average, which passed our mark. It missed on 3d metals on a site, on interstitials and in Ge. On 98 measured levels DD-RSH-CAM was 16% of the gap off on average, which passed our mark. It missed on 3d metals on a site, on interstitials, in Ge, on single acceptors, on interstitial hydrogen and on 3d metals. The tests of the method as it's run here weren't blind: the calculation, and our rules for which values count, were refined after results on those cases had been seen, though nothing was fitted to them. In earlier blind tests against measurement, all three passed our mark on hydrogen and missed it on single donors, and r²SCAN passed it on 3d metals and missed it on single acceptors. A level in the gap is never negative, so the tally of signs says nothing here."], "members": [{"member": "PbS (Fm-3m)", "note": "None is counted, though there may be one, in each method."}, {"member": "MoS2 (P6_3/mmc)", "r²SCAN+rVV10": 1.37, "HSE06": 1.26, "DD-RSH-CAM": 1.23}, {"member": "MoS2 (R3m)", "r²SCAN+rVV10": 1.35, "HSE06": 1.24, "DD-RSH-CAM": 1.2}, {"member": "Ge4Se3S (P-1)", "note": "None is counted, though there may be one, in each method."}, {"member": "WS2 (P6_3/mmc)", "note": "None was found in r²SCAN+rVV10 and DD-RSH-CAM.", "HSE06": 1.58}, {"member": "Ge4SeS3 (P-1)", "note": "It is (+1/−1) in each method.", "r²SCAN+rVV10": 1.4, "HSE06": 1.44, "DD-RSH-CAM": 1.42}, {"member": "HfS2 (P-3m1)", "note": "None is counted, though there may be one, in r²SCAN+rVV10 and HSE06. It isn't settled in DD-RSH-CAM."}, {"member": "Sb2S3 (Pnma)", "note": "It is (+1/−1) in each method.", "r²SCAN+rVV10": 1.44, "HSE06": 1.48, "DD-RSH-CAM": 1.47}, {"member": "CdS (F-43m)", "note": "None is counted, though there may be one, in each method."}, {"member": "CdS (P6_3mc)", "note": "None was found in each method."}, {"member": "Zn4SeS3 (P-43m)", "note": "It is (+1/−1) in DD-RSH-CAM. None was found in r²SCAN and HSE06.", "DD-RSH-CAM": 3.61}, {"member": "ZnS (F-43m)", "note": "None was found in each method."}], "agreement": {"margin": 0.05, "all methods": {"on_each_member's_sign": {"agree": 4, "disagree": 0}, "on_each_pair's_order": {"agree": 2, "disagree": 0, "too_close_to_tell": 4}}, "DD-RSH-CAM against HSE06": {"on_each_member's_sign": {"agree": 4, "disagree": 0}, "on_each_pair's_order": {"agree": 4, "disagree": 0, "too_close_to_tell": 2}, "mean_difference": -0.025, "mean_absolute_difference_as_percent_of_the_mean_size": 1.8, "mean_absolute_difference_in_changes_between_members_as_percent_of_their_mean_size": 11.1}, "r²SCAN+rVV10 against HSE06": {"on_each_member's_sign": {"agree": 4, "disagree": 0}, "on_each_pair's_order": {"agree": 2, "disagree": 0, "too_close_to_tell": 4}, "mean_difference": 0.035, "mean_absolute_difference_as_percent_of_the_mean_size": 5.5, "mean_absolute_difference_in_changes_between_members_as_percent_of_their_mean_size": 66.7}}}, {"quantity": "formation energy from the elements at 0 K, with the Fermi level in mid-gap, in eV", "methods_and_checks": ["The guest comes from its element at 0 K, and any atom that it replaces returns to its own, so no compound limits their chemical potentials. The Fermi level is in the middle of HSE06's gap, and each method has its own lowest charge there. The elements have r²SCAN's structures and magnetic orders in each method, but for weak moments and moves worth under 0.05 eV, and any change that r²SCAN found in a larger supercell is added in each. Unless it's noted otherwise, the r²SCAN and rev-vdW-DF2 values are VASP's, shifted by our DFT code's difference from it on single points in r²SCAN. The HSE06 value comes from the same code and supercells as its levels, with no dispersion forces. The rev-vdW-DF2 value comes from single points in VASP on r²SCAN's structures and spins, at each charge within 0.5 eV of the lowest in r²SCAN. HSE06's and rev-vdW-DF2's formation energies haven't been checked against measurements."], "members": [{"member": "PbS (Fm-3m)", "r²SCAN+rVV10": -0.2, "HSE06": -0.28, "rev-vdW-DF2": -0.06}, {"member": "MoS2 (P6_3/mmc)", "r²SCAN+rVV10": 1.48, "HSE06": 1.54, "rev-vdW-DF2": 1.54}, {"member": "MoS2 (R3m)", "r²SCAN+rVV10": 1.49, "HSE06": 1.55, "rev-vdW-DF2": 1.55}, {"member": "Ge4Se3S (P-1)", "r²SCAN+rVV10": 0.54, "HSE06": 0.45, "rev-vdW-DF2": 0.43}, {"member": "WS2 (P6_3/mmc)", "r²SCAN+rVV10": 1.9, "HSE06": 2.03, "rev-vdW-DF2": 1.91}, {"member": "Ge4SeS3 (P-1)", "r²SCAN+rVV10": 0.59, "HSE06": 0.51, "rev-vdW-DF2": 0.5}, {"member": "HfS2 (P-3m1)", "r²SCAN+rVV10": -0.17, "HSE06": -0.18, "rev-vdW-DF2": -0.12}, {"member": "Sb2S3 (Pnma)", "r²SCAN+rVV10": -0.34, "HSE06": -0.37, "rev-vdW-DF2": -0.26}, {"member": "CdS (F-43m)", "r²SCAN": -0.43, "HSE06": -0.48, "rev-vdW-DF2": -0.32}, {"member": "CdS (P6_3mc)", "r²SCAN+rVV10": -0.29, "HSE06": -0.35, "rev-vdW-DF2": -0.2}, {"member": "Zn4SeS3 (P-43m)", "r²SCAN": 0.54, "HSE06": 0.51, "rev-vdW-DF2": 0.63}, {"member": "ZnS (F-43m)", "r²SCAN": 0.65, "HSE06": 0.62, "rev-vdW-DF2": 0.74}], "agreement": {"margin": 0.1, "all methods": {"on_each_member's_sign": {"agree": 11, "disagree": 0, "too_close_to_tell": 1}, "on_each_pair's_order": {"agree": 56, "disagree": 0, "too_close_to_tell": 10}}, "rev-vdW-DF2 against HSE06": {"on_each_member's_sign": {"agree": 11, "disagree": 0, "too_close_to_tell": 1}, "on_each_pair's_order": {"agree": 56, "disagree": 0, "too_close_to_tell": 10}, "mean_difference": 0.0658, "mean_absolute_difference_as_percent_of_the_mean_size": 12.3, "mean_absolute_difference_in_changes_between_members_as_percent_of_their_mean_size": 11.6}, "r²SCAN+rVV10 against HSE06": {"on_each_member's_sign": {"agree": 9, "disagree": 0}, "on_each_pair's_order": {"agree": 30, "disagree": 0, "too_close_to_tell": 6}, "mean_difference": 0.0111, "mean_absolute_difference_as_percent_of_the_mean_size": 8.3, "mean_absolute_difference_in_changes_between_members_as_percent_of_their_mean_size": 8.3}, "r²SCAN against HSE06": {"on_each_member's_sign": {"agree": 3, "disagree": 0}, "on_each_pair's_order": {"agree": 3, "disagree": 0}, "mean_difference": 0.0367, "mean_absolute_difference_as_percent_of_the_mean_size": 6.8, "mean_absolute_difference_in_changes_between_members_as_percent_of_their_mean_size": 1.8}}}]}